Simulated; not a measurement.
{"formula": "YPd8Ag2", "space_group": "C2/m", "property": "electric field gradients and quadrupole couplings", "method": {"name": "r²SCAN", "program": "our DFT code", "known_error": "In our tests on 74 crystals, 83 quadrupole couplings of various elements lay typically 10% from the measured ones, and within 25% four times in five, though small ones can be far off."}, "notes": ["The gradients are for atoms at rest. Vzz is the tensor's principal value of largest size. A coupling is the size of eQVzz/h, for the isotope's tabulated quadrupole moment Q (Stone, IAEA, INDC(NDS)-0833, 2021). A site's number counts its element's sites in the structure's order."], "caution": "Some of these results are doubtful; see the notes after them.", "values": {"sites": {"Y": {"Vzz_1e21_V_per_m2": 0.96, "asymmetry": 0.42}, "Pd1": {"Vzz_1e21_V_per_m2": 3.62, "asymmetry": 0.12, "Vzz_axis": "along its bonds to Pd and Y", "isotope": "105Pd", "quadrupole_coupling_size_MHz": 57.8, "highest_NQR_line_MHz": 17.3}, "Pd2": {"Vzz_1e21_V_per_m2": 4.71, "asymmetry": 0.07, "Vzz_axis": "along its bonds to Pd and Y", "isotope": "105Pd", "quadrupole_coupling_size_MHz": 75.1, "highest_NQR_line_MHz": 22.5}, "Pd3": {"Vzz_1e21_V_per_m2": -4.94, "asymmetry": 0.27, "Vzz_axis": "at 43° to its shortest bond (to Pd)", "isotope": "105Pd", "quadrupole_coupling_size_MHz": 78.9, "highest_NQR_line_MHz": 23.3}, "Pd4": {"Vzz_1e21_V_per_m2": -4.19, "asymmetry": 0.09, "Vzz_axis": "at 47° to its shortest bond (to Pd)", "isotope": "105Pd", "quadrupole_coupling_size_MHz": 66.9, "highest_NQR_line_MHz": 20.0}, "Ag": {"Vzz_1e21_V_per_m2": -0.87, "asymmetry": 0.32}}}, "structure": {"cell": {"a": 14.397, "b": 4.041, "c": 6.344, "beta": 105.54}, "sites": [["Y", "2a", 0, 0, 0], ["Pd", "4i", 0.0904, 0, 0.4608], ["Pd", "4i", 0.1835, 0, 0.9093], ["Pd", "4i", 0.3623, 0, 0.8149], ["Pd", "4i", 0.4536, 0, 0.2778], ["Ag", "4i", 0.2723, 0, 0.3614]], "relaxed_in": "r²SCAN", "starting_structure": "a calculated one from the Alexandria database"}, "ground_state": {"method": "r²SCAN", "program": "our DFT code", "energy_above_hull_meV_per_atom": 11, "magnetic_order": "none"}, "notes_on_the_results": {"notes": ["By Löwdin's projections, Pd2's d orbitals hold 9.41 electrons, and dxy + dx²−y² − (dxz + dyz)/2 − dz² is +0.03, with z along the axis of Vzz; Pd3's d orbitals hold 9.42 electrons, and dxy + dx²−y² − (dxz + dyz)/2 − dz² is 0.00, with z along the axis of Vzz; Pd4's d orbitals hold 9.39 electrons, and dxy + dx²−y² − (dxz + dyz)/2 − dz² is −0.01, with z along the axis of Vzz. These counts move charge from anions to cations, so they compare only between sites with like neighbours, and to about 0.03 electron. A positive imbalance makes Vzz more positive, but uneven p orbitals, which aren't counted, often outweigh it.", "The gradient at Pd1, Pd2, Pd3 and Pd4 is what is left of large parts that cancel. In our repeats of gradients over 0.3 × 10²¹ V/m² that passed our other checks, our DFT code's and VASP's sizes differed by over a quarter at 3 of 36 sites of Pd and 12 of 55 of Pt.", "At Y and Ag, a coarser mesh of k-points may change the gradient by up to a quarter, or by 0.04 × 10²¹ V/m² where it is small."]}, "run_times": {"this_property": ["Our DFT code, r²SCAN single point with electric field gradients, 2 runs (11 atoms): 18 s (540 k-points) and 37 s (1,152 k-points) on 16 vCPUs (AMD EPYC).", "Our DFT code, r²SCAN single point (11 atoms, 540 k-points): 18 s on 16 vCPUs (AMD EPYC).", "Together these used 19 vCPU-minutes."]}}